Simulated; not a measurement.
{"formula": "Sc4Co5Al", "space_group": "P4/mmm", "property": "Bader charges", "method": {"name": "r²SCAN, with Bader's analysis of the density", "program": "our DFT code", "known_error": "In our tests on over 100 crystals, our DFT code's and VASP's mean charges of an element differed by 0.01 e in the median, and by about 0.3 e at most, in perchlorates, where our DFT code's match a calculation with all the electrons."}, "notes": ["A Bader charge is not an oxidation state: in a salt it's usually smaller, and in an alloy it also counts how the atoms share the space.", "Our own script averages the atoms' charges, and gives any maximum of the density on a bond between two like atoms of a non-metal or metalloid to those atoms.", "Electrons between the atoms, as in an electride, count as an atom's unless the density has a maximum there.", "The remaining notes are on the crystal's structure and ground state.", "r²SCAN puts the magnetic metals Cr, Fe and Co too low in energy beside many of their compounds, so one that has been made can seem unstable, most of all where that element is among its competing phases.", "r²SCAN can give a metal moments that are too large, or that the real one lacks, and can choose the wrong order."], "values": {"mean_charges_e": {"Sc": 1.43, "Co": -1.43, "Al": 1.44}, "mean_basin_volumes_Å3": {"Sc": 10.5, "Co": 19.3, "Al": 8.1}}, "structure": {"cell": {"a": 3.112, "c": 15.163}, "sites": [["Sc", "2g", 0, 0, 0.1029], ["Sc", "2g", 0, 0, 0.3085], ["Co", "1c", 0.5, 0.5, 0], ["Co", "2h", 0.5, 0.5, 0.2052], ["Co", "2h", 0.5, 0.5, 0.4141], ["Al", "1b", 0, 0, 0.5]], "relaxed_in": "r²SCAN", "starting_structure": "a calculated one from the Alexandria database"}, "ground_state": {"method": "r²SCAN", "program": "our DFT code", "energy_above_hull_meV_per_atom": 36, "magnetic_order": "antiferromagnetic"}, "run_times": {"this_property": ["Our DFT code, r²SCAN single point with Bader charges (20 atoms, 288 k-points, spin-polarised): 76 s on 16 vCPUs (AMD EPYC)."]}}